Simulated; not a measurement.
{"formula": "Ba2BiInSe5", "space_group": "Cmc2_1", "property": "surface energy and band edges", "of": {"face": "(0 1 0)", "termination": "Se, with Se at 0.94 Å beneath it as cut"}, "method": {"name": "r²SCAN+rVV10 on a slab, with HSE06 for the band edges that are marked so", "program": "dft", "known_error": "In our tests on ten faces, ionisation energies were on average 0.4 eV off in HSE06 and 0.8 in r²SCAN, and up to 1.1 and 1.7 too low (MgO), and seven faces' affinities 0.3 and 0.4 eV off on average, and up to 0.9 and 1.2; the surface energy is untested."}, "notes": ["The band edges are the crystal's own, and leave out the face's states in the gap.", "The cut isn't flat, but goes round some atoms.", "The cut breaks 10.5 Ba–Se (3.26 to 3.49 Å) bonds per nm², for the two new faces together.", "The slab is bare and stoichiometric. A learned potential (PET-OMat) chose its cut and starting positions, from which r²SCAN+rVV10 relaxed it, with its middle held. A reconstruction may have been missed."], "caution": "The crystal's structure or ground state is in some doubt; see the notes after the results.", "values": {"surface_energy_J_per_m2": 0.56, "ionisation_energy_eV": 5.95, "electron_affinity_eV": 4.53, "ionisation_energy_hse06_eV": 6.12, "electron_affinity_hse06_eV": 4.34, "gap_at_face_eV": 0.99, "filled_surface_states_above_valence_top_eV": 0.42, "tensile_surface_stress_averaged_over_directions_N_per_m": 0.3, "outer_atoms_move_out_from_slab_middle_A": {"Se": -0.05}}, "structure": {"cell": {"a": 4.325, "b": 19.093, "c": 13.23}, "sites": [["Ba", "4a", 0, 0.1134, 0], ["Ba", "4a", 0, 0.129, 0.3735], ["Bi", "4a", 0, 0.2163, 0.6632], ["In", "4a", 0, 0.442, 0.2438], ["Se", "4a", 0, 0.045, 0.6322], ["Se", "4a", 0, 0.2847, 0.0177], ["Se", "4a", 0, 0.3125, 0.32], ["Se", "4a", 0, 0.3585, 0.6843], ["Se", "4a", 0, 0.4957, 0.914]], "relaxed_in": "r²SCAN+rVV10", "starting_structure": "a measured one from the Crystallography Open Database", "slab": {"atoms": 54, "thickness_A": 28.6, "surface_cell": {"a": 4.33, "b": 13.23, "gamma": 90.0}}}, "ground_state": {"method": "r²SCAN+rVV10", "program": "dft", "energy_above_hull_meV_per_atom": 0, "magnetic_order": "none"}, "notes_on_the_results": {"notes": ["The values leave out spin–orbit coupling, which takes the crystal's gap from 1.41 to 1.31 eV, and can move both band edges.", "The remaining notes are on the crystal's structure and ground state.", "Spin–orbit coupling narrows the gap in r²SCAN+rVV10 little, if at all. In our tests on such compounds of Pb, Bi or Po, that gap was typically 20 to 30% narrower than HSE06's, which may itself be too wide."]}, "run_times": {"this_property": ["The learned potential PET-OMat, first guess at the structure, which DFT may not use (18 atoms): 8 s on 4 vCPUs (Intel Xeon).", "The learned potential PET-OMat, screening and relaxations of candidate slabs, 4 runs (at most 128 atoms): from 44 s (1 face) to 7.0 min (14 faces) on 16 vCPUs (AMD EPYC), summing to 11 min.", "r²SCAN+rVV10 relaxation in a fixed cell, 2 runs (36 atoms, 8 k-points, cell with vacuum): 1.9 min (8 steps) and 3.3 min (5 steps) on 4 vCPUs.", "r²SCAN+rVV10 single point (36 atoms, 10 k-points, cell with vacuum): 55 s on 16 vCPUs (Intel Xeon).", "r²SCAN+rVV10 single point, 3 runs: from 38 s (18 atoms, 30 k-points) to 2.6 min (18 atoms, 70 k-points) on 4 vCPUs, summing to 4.3 min.", "r²SCAN+rVV10 relaxation in a fixed cell, 7 runs (cell with vacuum): from 46 s (36 atoms, 4 k-points, 7 steps) to 4.7 min (144 atoms, 2 k-points, 8 steps) on 16 vCPUs (AMD EPYC), summing to 16 min.", "r²SCAN+rVV10 single point, 19 runs: from 32 s (90 atoms, 1 k-point, cell with vacuum) to 4.6 min (54 atoms, 52 k-points, cell with vacuum) on 16 vCPUs (AMD EPYC), summing to 36 min.", "r²SCAN+rVV10 single point, 4 runs: from 36 s (36 atoms, 3 k-points, cell with vacuum) to 49 s (18 atoms, 48 k-points) on 4 vCPUs (AMD EPYC), summing to 2.7 min.", "r²SCAN+rVV10 single point with band energies, 4 runs (cell with vacuum): from 2.4 min (54 atoms, 10 k-points, bands at 21 k-points) to 12 min (144 atoms, 4 k-points, bands at 9 k-points) on 16 vCPUs (AMD EPYC), summing to 27 min.", "r²SCAN+rVV10 single point with band energies, 2 runs (18 atoms, bands at 1 k-point): 28 s (20 k-points) and 34 s (40 k-points) on 4 vCPUs (AMD EPYC).", "HSE06 single point with band energies (18 atoms, 24 k-points, bands at 1 k-point): 67 s on 32 vCPUs (AMD EPYC).", "HSE06 single point, 3 runs (cell with vacuum): from 77 s (36 atoms, 3 k-points) to 2.9 min (90 atoms, 1 k-point) on 16 vCPUs (AMD EPYC), summing to 6.6 min.", "Together these used 28 vCPU-hours.", "These runs were for 8 cuts of its faces together."]}}